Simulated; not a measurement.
{"formula": "CdPdF6", "space_group": "R-3", "property": "point defect", "of": {"defect": "Li on Cd's site"}, "method": {"name": "HSE06 supercell at one k-point, with the atoms held where r²SCAN left them after a search in PBEsol, and corrected for its size", "program": "VASP 6.6.1, with our DFT code for the band gap and the permittivities, and pydefect 0.10.1 for the correction", "known_error": "Only two deep acceptors' levels were checked, which were 0.06 and 0.13 eV deeper than measured; it binds localised holes less deeply than our study in r²SCAN, by up to 2 eV in the widest gaps."}, "notes": ["Charges from +1 to −1 were calculated, in a supercell of 64 atoms whose images lie 10.2 Å apart. There, at one mean-value k-point, away from Γ, VASP relaxed nine defect structures with PBEsol, and then, with r²SCAN, the best at each charge that the defect held. A relaxation stops, often at its first step in the second functional, once it is predicted to gain under 4 meV more in the first or 8 meV in the second, and that gain is counted. One that runs out of steps may have up to 50 meV left. The size correction (after Kumagai and Oba) uses a static permittivity of 5.4 to 6.2 by axis.", "The remaining notes are on the crystal's structure and ground state.", "In our tests on compounds of Rh, Ir, Pd, Pt or Au with oxygen or a halogen, the gap in r²SCAN was typically 30 to 50% narrower than HSE06's, which may itself be too wide."], "caution": "Some of these results are doubtful; see the notes after them.", "structure": {"cell": {"a": 5.085, "c": 14.476}, "sites": [["Cd", "3a", 0, 0, 0], ["Pd", "3b", 0, 0, 0.5], ["F", "18f", 0.0217, 0.3673, 0.0892]], "relaxed_in": "r²SCAN", "starting_structure": "a calculated one from the Materials Project"}, "values": {"stable_charges": null, "transition_levels": null}, "ground_state": {"method": "r²SCAN", "program": "our DFT code", "energy_above_hull_meV_per_atom": 0, "magnetic_order": "none"}, "notes_on_the_results": {"notes": ["VASP then ran HSE06 on three of the defect's structures and on the perfect cell, with the atoms held. Those are the states that were stable in r²SCAN or might become so, and the hybrid hasn't tested any other charge. The valence-band top is the perfect cell's highest level, moved by r²SCAN's step from its k-point to the true top, and the gap of 4.1 eV is HSE06's by our DFT code.", "Its levels in HSE06 aren't settled, since not every run finished soundly.", "Counting from the valence-band top, the study from r²SCAN's energies, in the same gap, has (0/−1) at 1.36 eV. That study's energy at a charge of 0 isn't plain r²SCAN's, whose self-interaction tends to spread a carrier. The trapped hole's energy is taken from its orbital, as calculated in the same structure without that carrier.", "These further numbers aren't settled. By HSE06's own states, at 0 and −1, (0/−1) lies 0.58 eV above the valence-band top."]}, "run_times": {"this_property": ["Our DFT code, r²SCAN single point (8 atoms, 98 k-points): 5 s on 4 vCPUs (Intel Xeon).", "Our DFT code, HSE06 single point with band energies (8 atoms, 98 k-points, bands at 1 k-point): 40 s on 16 vCPUs (Intel Xeon).", "Our DFT code, r²SCAN single point with band energies (8 atoms, 196 k-points, bands at 4 k-points): 10 s on 4 vCPUs (Intel Xeon).", "Our DFT code, r²SCAN DFPT Γ-point phonons, permittivity and Born charges with their ground state (8 atoms, 162 k-points, further k-points of its own for the field's response): 20 s on 16 vCPUs (Intel Xeon).", "pydefect, finite-size charge corrections, 15 runs: 1 to 4 s each on 4 vCPUs, summing to 38 s.", "Its runs, timed or not, include those on the perfect crystal, and the semilocal search for the defect's structures."]}}